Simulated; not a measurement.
{"formula": "Ti2Cu", "space_group": "I4/mmm", "property": "optical response and colour of a metal", "method": {"name": "r²SCAN", "program": "dft", "known_error": "In our tests on 21 metals, its reflectance near 633 nm missed the measured one by 4 percentage points in the median, but by 19 to 28 in copper, TiN and AuAl₂, and in an earlier test by 38 in VN."}, "notes": ["The spectrum is that of independent particles, without local fields or spin–orbit coupling. The free electrons' damping isn't calculated, but taken as 0.1 eV. The transitions between bands are smeared by 0.1 eV, and their lifetimes, which would smooth peaks and dips, are left out.", "A reflectance is a flat surface's at normal incidence, and the colour is that of its mirror reflection in daylight. They and ε are means over polarisations. The film is free-standing and has that mean ε, and the sunlight is AM1.5G. The sphere is far smaller than the wavelength, and a value for a range is a mean over photon energy.", "r²SCAN puts the filled d bands of Cu too high, so any transitions from them begin too low, in a true metal by some tenths of an eV.", "The lowest plasmon is taken as the first energy at which ε₁ rises through zero with an ε₂ under 2, or under 5 if that zero is sharp. The strongest peak of energy loss can lie far higher. Over 8 eV ε₁ often grazes zero, so the plasmon can be many eV wide, and another zero could have counted. Its energy hasn't been tested against measurement."], "values": {"unscreened_plasma_energy_of_free_electrons_eV": 3.54, "least_unscreened_plasma_energy_over_polarisations_eV": 3.21, "polarisation_of_plasmon_and_onset": "across c", "lowest_plasmon_eV": 15.58, "interband_onset_eV": null, "reflectance_percent": {"450 nm": 57, "550 nm": 63, "633 nm": 61, "650 nm": 61}, "permittivity_at_633_nm": {"ε1": -2.2, "ε2": 30}, "interband_ε2": {"0.5 eV": 52, "0.75 eV": 49, "1 eV": 36, "1.25 eV": 37, "1.5 eV": 31, "2 eV": 29, "3 eV": 11, "5 eV": 7.0}, "plasmonic_quality_−ε1/ε2_at_633_nm": 0.07, "colour_CIELAB": {"L*": 83, "a*": -4, "b*": 5, "C*": 6}, "sunlight_absorbed_by_an_opaque_piece_percent": 40, "daylight_through_a_10_nm_film_percent": 17, "width_of_hyperbolic_range_eV": 0.0, "absorption_of_a_small_sphere_in_water_um2_per_um3": {"400 to 700 nm": 16, "700 to 1350 nm": 3.8}, "mean_interband_ε2_from_800_to_2500_nm": 41}, "structure": {"cell": {"a": 2.922, "c": 10.681}, "sites": [["Ti", "4e", 0, 0, 0.3387], ["Cu", "2a", 0, 0, 0]], "relaxed_in": "r²SCAN", "starting_structure": "a calculated one from the Materials Project"}, "ground_state": {"method": "r²SCAN", "program": "dft", "energy_above_hull_meV_per_atom": 0, "magnetic_order": "none"}, "notes_on_the_results": {"notes": ["The free electrons' plasma energy is 3.54 eV (3.7 across c and 3.2 along c). The plasmon is given for light polarised across c, where the crystal conducts best. That polarisation's ε₁ first rises through zero at 0.47 eV, but with an ε₂ of 41 that is too damped to count as a plasmon. The lowest zero that is sharp, or has little loss, is the plasmon at 15.58 eV. By axis, the lowest plasmons are: none under 8 eV (a zero at 0.47 eV is too damped) across c and 7.78 eV (a zero at 0.30 eV is too damped) along c.", "Up to 8 eV, the mean ε₂ of the transitions between bands has local peaks of 55 at 0.6 eV, 15 at 3.7 eV and 8.2 at 5.9 eV. For light polarised across c, the ε₂ of the transitions between bands is already over 1 at 0.3 eV, the lowest energy that is looked at, so no onset is given. A clear window, in which it stays under 1 just above the plasmon, is looked for only where the plasmon lies under 5 eV.", "At 633 nm, depending on the polarisation, it reflects 63% across c and 57% along c, a contrast of 7 points by the unrounded values.", "Between 0.5 and 5 eV, a small sphere of it in water absorbs with its most prominent peak at 3.00 eV, where its cross-section for each volume is 29 μm² per μm³ and ε is −0.39 + 8.3i for the polarisation that absorbs most. By 5 eV that cross-section has risen further, to 76. The sphere's plasmon needs ε₁ near −3.5 and a small ε₂.", "From 1.30 eV to 1.90 eV, ε₁ is negative for one polarisation and positive for another, and that is the widest of several such stretches. But to count as hyperbolic it has to be larger in size than ε₂ in both, and no such range is 0.05 eV wide. Within that stretch it comes nearest at 1.71 eV, where ε is 9.4 + 36i across c and −6.7 + 26i along c."]}, "run_times": {"this_property": ["r²SCAN single point with independent-particle optics (3 atoms, 1,600 k-points, 25 empty bands): 1.8 min on 4 vCPUs (AMD EPYC)."]}}